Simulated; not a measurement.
{"film": "amorphous Ga–Zn oxide (Ga:Zn = 1:2)", "defect": "one added H", "method": "Plane-wave PAW DFT in VASP 6.6.1, with the potentials In_d, Ga_d_GW, Zn, O and H, at 450 eV, in a periodic amorphous cell of about 72 metal atoms, made self-consistent at the one k-point (¼, ¼, ¼). Each run begins with a rough one in PBEsol, which in a charged cell gives a BRMIX warning, as it starts from neutral atoms. Every run is a single point at a structure that r²SCAN relaxed in our DFT code, in a cell that a learned potential had quenched. A defect's structure is a minimum from a search about one site. It needn't be the lowest there, nor its charge the stable one. The cell has one defect for about 100 O, and a uniform background cancels any charge. Its O are matched to the perfect film's by the least movement, which also names any vacant site, and a distance from the defect is from the nearest of that site and its H. r²SCAN and LAK are meta-GGAs, and HSE06 is a screened hybrid. A quadrupole coupling, as NMR sees it, is C_Q = eQV_zz/h, where V_zz is the largest principal value in size of the electric field gradient at the nucleus, with the atoms at rest and no spin. η is that tensor's asymmetry, from 0 to 1, and near 1 the sign of C_Q means little. Q is 2.85783 for ²H, −25.58 for ¹⁷O, 772 for ¹¹⁵In, 107 for ⁷¹Ga and 122 for ⁶⁷Zn, in mb (Pyykkö, Mol. Phys. 116, 1328, 2018), the last good to 8%. The cores are frozen, so their polarisation is left out. The atoms described are any H, any hydroxyl's O, the nearest metal to any H on metal and, where electrons are trapped, the nearby metal or pair of metals whose spheres gain most s electrons in r²SCAN. Beside an H, those must also match the metals that hold the electrons in our DFT code. If that leaves no O or no metal, the most changed one is added, which is that within 4 Å whose 1s level the defect moves most, up or down. In, Ga and Zn count as bonded to O within 2.65, 2.35 and 2.5 Å, and to H within 2.45, 2.2 and 2.25, and H to O within 1.3.", "film's_making": "The film is modelled by 7 cubic, periodic and stoichiometric cells of 156 atoms, with no surface and no hydrogen of their own. A learned potential cooled each from a melt, at 30 K/ps from 1,900 to 700 K, at no pressure. Most compositions were cooled more slowly, but those like this one then tend to crystallise. 1 more of this film's cells was dropped for beginning to crystallise. r²SCAN relaxed the cells to zero pressure, though a cube keeps a shear stress of about 1 GPa, and aged them: it put a vacancy (neutral, and +2) or a proton at each O, or a hydride beside each metal atom, relaxed, undid that and relaxed again, and kept any form that was over 0.04 eV lower with no O–O or metal–metal bond. A wider search can still find lower ones. A sputtered or ALD film isn't made so, and its structure may differ.", "known_errors": "Against PySCF's r²SCAN with all electrons in 11 small molecules, the gradients at In, Ga and Zn were on average 10 to 12% too small with the usual potentials, and 2 to 4% with semicore ones, which free the next s and p shells. With either they were about 4% too small at O, and 3% too large at H. In four cells of amorphous InGaZnO₄, semicore potentials raised In's by 10%, Ga's by 9% and Zn's by 4%. No value here is corrected for that. In five defects' cells with the usual potentials, a cutoff of 600 eV or four k-points moved an element's in r²SCAN by under 1% on average. No larger cell was tried, and no second code has repeated a film.", "lab_check": "Against seven measured couplings of Zn, Ga and O in crystalline oxides and hydroxides, r²SCAN's median miss was 20%, which misses our bar of 15%, LAK's 20% and HSE06's 18%. r²SCAN's were 20 to 26% too small at three Ga, 43% at the one Zn, and up to 17% too large at three O. With semicore potentials, which we tried afterwards, its median miss was 18%. We found none at In or H, or in a film.", "series": "Quadrupole couplings: added H atoms in amorphous Ga–Zn oxide (Ga:Zn = 1:2)", "cell": {"name": "cell 6, site 73", "atoms_with_no_defect": "Ga24 Zn48 O84", "side_Å": 12.54, "film's_density_g/cm³": 5.14}, "charge": "−1", "hydrogen_is": "a hydroxyl", "atoms_within_4_Å_of_the_defect_or_described_below,_by_their_numbers_in_this_cell,_xyz_in_Å": "H 156: 0.00 0.00 0.00; O 148: 0.19 0.79 0.55; O 117: 1.45 -1.66 0.69; Ga 17: -0.17 2.28 -0.60; Zn 58: 2.06 0.05 1.32; Zn 45: -0.59 0.42 2.42; Zn 33: -2.31 0.03 -1.09; Zn 42: -0.13 -2.73 0.11; Zn 29: -0.83 -1.16 -2.51; O 106: -1.72 1.93 -1.47; O 91: -1.24 -1.38 2.52; O 132: -3.10 0.08 0.70; O 73: 1.20 2.73 -1.69; O 98: 1.32 0.68 3.13; O 103: -2.03 -2.92 0.04; Zn 38: -2.86 -1.76 1.34; O 139: -0.43 3.63 0.61; O 122: 3.61 0.79 0.63; Ga 3: 2.66 -2.82 -0.11; O 125: -1.87 1.81 2.97", "about_this_form": ["A wider search in r²SCAN has since found a lower form at this site and charge.", "Its H is bonded as at charge +1, and metals nearby trap the two further electrons. Except in Ga-rich films with no In, such forms nearly always lie over their site's form at +1 in HSE06, even with the Fermi level at the conduction edge."], "nuclei": [{"nucleus": "²H of atom 156", "is": "a hydroxyl's H", "neighbours_(and_how_many_O_each_metal_has)": "nearest O at 0.980 and 2.31 Å; its O has Ga at 1.91 Å (4 O), Zn at 2.06 Å (4 O), Zn at 2.15 Å (4 O)", "C_Q_MHz": {"r²SCAN": 0.255, "LAK": 0.254, "HSE06": 0.256}, "η": {"r²SCAN": 0.06, "LAK": 0.06, "HSE06": 0.06}}, {"nucleus": "¹⁷O of atom 148", "is": "a hydroxyl's O", "neighbours_(and_how_many_O_each_metal_has)": "Ga at 1.91 Å (4 O), Zn at 2.06 Å (4 O), Zn at 2.15 Å (4 O); H at 0.980 Å", "from_the_defect_Å": 0.98, "in_the_perfect_film": "Ga at 1.80 Å (4 O), Zn at 1.92 Å (4 O), Zn at 1.95 Å (4 O)", "moved_from_there_Å": 0.26, "in_the_perfect_film_in_r²SCAN": {"C_Q_MHz": 4.06, "η": 0.64}, "C_Q_MHz": {"r²SCAN": -5.43, "LAK": -5.7, "HSE06": -5.39}, "η": {"r²SCAN": 0.84, "LAK": 0.74, "HSE06": 0.88}}, {"nucleus": "⁶⁷Zn of atom 29", "is": "a metal with a share of the trapped electrons", "neighbours": "O at 1.94 and 1.97 Å; nearest metal Zn at 2.37 Å", "from_the_defect_Å": 2.89, "in_the_perfect_film": "O at 1.93, 1.98, 2.07 and 2.08 Å; nearest metal Zn at 2.81 Å", "moved_from_there_Å": 1.32, "s_electrons_gained_in_r²SCAN": 0.21, "in_the_perfect_film_in_r²SCAN": {"C_Q_MHz": 24.5, "η": 0.21}, "C_Q_MHz": {"r²SCAN": 43.5, "LAK": 43.8, "HSE06": 44.5}, "η": {"r²SCAN": 0.45, "LAK": 0.46, "HSE06": 0.5}}], "other_atoms_within_4_Å": {"columns": "the atom (and its neighbours), its distance from the defect in Å, C_Q in MHz in the perfect film in r²SCAN, the same here in r²SCAN, LAK and HSE06, and η here in r²SCAN", "rows": ["O 117 (GaZn2, was Ga2Zn) 2.31 2.63 4.95 4.65 5.08 0.34", "Ga 17 (4 O) 2.37 -11.8 18.3 18.5 19.2 0.57", "Zn 58 (4 O) 2.44 26.8 30.4 31.1 31.3 0.81", "Zn 45 (4 O) 2.52 18.7 18.5 18.9 19.1 0.52", "Zn 33 (3 O) 2.56 45.1 -12.6 -13.2 -13.5 0.44", "Zn 42 (4 O, was 3 O) 2.74 48.2 -27.9 -28.3 -29.2 0.39", "O 106 (GaZn2) 2.97 4.45 2.65 2.49 2.82 0.77", "O 91 (GaZn2) 3.13 4.86 4.91 4.57 5.08 0.44", "O 132 (Zn4) 3.18 3.45 2.80 2.58 2.92 0.57", "O 73 (GaZn2) 3.43 4.33 -4.46 -4.10 -4.68 0.98", "O 98 (GaZn3) 3.46 2.45 1.89 1.75 1.99 0.63", "O 103 (GaZn2) 3.56 4.32 5.52 5.26 5.67 0.25", "Zn 38 (4 O) 3.62 -10.8 -12.5 -12.8 -13.0 0.96", "O 139 (GaZn3) 3.71 -2.03 -1.78 -1.65 -1.91 0.59", "O 122 (Zn3) 3.74 4.05 4.64 4.21 4.84 0.35", "Ga 3 (4 O) 3.88 -19.5 -19.5 -19.6 -20.5 0.32", "O 125 (GaZn3) 3.95 2.14 2.15 2.09 2.19 0.12"]}, "run_times": ["r²SCAN ground state, with core levels and field gradients, in VASP, 2 runs (156 to 157 atoms): 522 to 645 s each on 16 vCPUs (AMD EPYC).", "LAK ground state, with core levels and field gradients, in VASP (157 atoms): 608 s on 16 vCPUs (AMD EPYC).", "HSE06 ground state, with core levels and field gradients, in VASP (157 atoms): 2,564 s on 16 vCPUs (Intel Xeon)."]}